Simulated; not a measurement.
{"formula": "PbMg(SO4)2", "space_group": "C2/m", "property": "spin–orbit splittings at the band edges", "method": {"name": "r²SCAN with spin–orbit coupling", "program": "dft", "known_error": "In our tests on 11 semiconductors with no atom heavier than tellurium, r²SCAN's split-off energies were typically 5% under the measured ones (in Carrier and Wei, arXiv:cond-mat/0403409), while its gaps are usually too narrow, and its spin splittings have had only one test against measurement (Sakano et al., arXiv:1205.3005)."}, "notes": ["The bands, and so the gap, were made self-consistent with spin–orbit coupling, with no atom moved.", "The crystal has an inversion, which with time reversal keeps every level twofold, so no band's spins are split.", "Coordinates of k are in the reciprocal axes of the conventional cell.", "The remaining notes are on the crystal's structure and ground state.", "The gap in r²SCAN is typically 20 to 30% too narrow, by our tests.", "With spin–orbit coupling a gap in r²SCAN is usually too narrow, so it needn't be nearer the real one than the gap without."], "values": {"r²SCAN_gap_without_the_coupling_eV": 5.26, "r²SCAN_gap_with_the_coupling_eV": 4.47, "valence_top_at": "near k = (0.06, 0.01, 0.4)", "conduction_bottom_at": "zone-boundary point k = (0, 0, 0.5)", "valence_spin_splitting_meV": 0, "valence_spin_splitting_coefficient_α_eV_Å": 0, "conduction_spin_splitting_meV": 0, "conduction_spin_splitting_coefficient_α_eV_Å": 0}, "structure": {"cell": {"a": 8.229, "b": 5.221, "c": 7.442, "beta": 93.37}, "sites": [["Pb", "2a", 0, 0, 0], ["Mg", "2c", 0, 0, 0.5], ["S", "4i", 0.3654, 0, 0.7209], ["O", "4i", 0.2363, 0, 0.5795], ["O", "4i", 0.3056, 0, 0.9049], ["O", "8j", 0.031, 0.2679, 0.2965]], "relaxed_in": "r²SCAN", "starting_structure": "a calculated one, made by putting other elements into a structure from the Materials Project or the Crystallography Open Database and relaxing it with the learned potential PET-OMat"}, "ground_state": {"method": "r²SCAN", "program": "dft", "energy_above_hull_meV_per_atom": 0, "magnetic_order": "none"}, "notes_on_the_results": {"notes": ["Without the coupling, the conduction edge at the zone-boundary point k = (0.5, 0.5, 0) has three levels within 2.05 eV. With it, the second pair of levels there lies 1.69 eV higher than the first, and the third 2.98 eV higher. The closest fit to one threefold level has a split-off energy of 1.84 eV. That doesn't count as a value, since levels so far apart may be unrelated, and fit by chance.", "Without the coupling, the valence edge isn't a threefold level that lies clear of the other bands, so it gets no split-off energy."]}, "run_times": {"this_property": ["r²SCAN+SOC single point with band energies (12 atoms, 63 k-points, with a search for the band edges over many further k-points): 11 s on 16 vCPUs (AMD EPYC)."]}}